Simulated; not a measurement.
{"formula": "Ni0.25Zn0.75TiO3", "space_group": "R-3", "property": "random alloy", "of": {"alloy": "Ni1-xZnxTiO3", "x": 0.75}, "method": {"name": "r²SCAN+U (U = 2.4 eV on Ni and 1.4 eV on Ti) on a special quasirandom cell of 80 atoms, at 0 K and without the entropy of mixing; the gap is HSE06's without spin–orbit coupling, from that cell's highest filled level to its lowest empty one", "program": "The DFT code, and icet 4.0 for the arrangement", "known_error": "In our tests on 44 magnetic insulators of 3d metals, HSE06 missed the measured gap, mostly an edge of absorption, by 0.7 eV on average, and was usually too wide."}, "notes": ["The gap is that of one small arrangement, whose outermost levels may lie on a few atoms, so it can differ in a larger cell.", "In our tests two codes' mixing energies differed by up to 1.3 meV per atom, which here would be 0.03 eV in the interaction parameter.", "r²SCAN+U can choose the wrong magnetic order for an end member, or give one to a crystal that really has none.", "The cell holds only 4 Ni atoms, so it is a rough stand-in for a random alloy.", "The distances are means over each shared site's 6 nearest atoms.", "The formation energy is relative to hcp Zn, Ni's fitted energy, Ti's fitted energy and O₂'s fitted energy."], "structure": {"cell": {"a": 5.071, "c": 13.846}, "sites": [[{"Ni": 0.25, "Zn": 0.75}, "6c", 0, 0, 0.1417], ["Ti", "6c", 0, 0, 0.3542], ["O", "18f", 0.0191, 0.7033, 0.254]], "relaxed_in": "r²SCAN+U", "starting_structure": "one between the relaxed NiTiO3 and ZnTiO3, both begun in the structure of NiTiO3, which is a measured one from the Crystallography Open Database"}, "values": {"band_gap_eV": 4.42, "mixing_energy_meV_per_atom": 0.6, "interaction_parameter_eV_per_shared_site": 0.017, "formation_energy_eV_per_atom": -2.619, "net_spin_moment_μB_per_atom": 0.0, "mean_sizes_of_spin_moments_in_atomic_spheres_μB": {"Ni": 1.7}, "density_g_per_cm3": 5.16, "volume_Å3_per_atom": 10.28, "volume_above_vegards_law_percent": 0.0, "mean_nearest_neighbour_distances_Å": {"Ni–O": 2.09, "Zn–O": 2.12}}, "ground_state": {"method": "r²SCAN+U", "program": "dft", "energy_above_hull_meV_per_atom": 19}, "notes_on_the_results": {"notes": ["Among measured and predicted phases the hull is of Zn2Ti3O8 (P4_332) and ZnNiTiO4 (P4_122), and lies 18 meV per atom below the end members in this structure, from which the mixing energy is taken.", "The cell's spins were started in the antiferromagnetic order that was found for NiTiO3. No other start was tried, so a lower state may exist, and a real alloy's spins may be disordered. The mixing energy is taken from each end member's own lowest state, which for ZnTiO3 has no moments.", "The search for the arrangement kept half of the Zn atoms on the sites of each direction of spin, as a random alloy has them on average.", "The structure is the supercell's average, in NiTiO3's symmetry, and the atoms lie up to 0.11 Å from its sites. A learned potential took the relaxation's first steps, and DFT finished it."]}, "run_times": {"this_property": ["r²SCAN+U single point, 8 runs: from 5 s (10 atoms, 98 k-points, spin-polarised) to 11 s (20 atoms, 49 k-points, spin-polarised, light settings) on 4 vCPUs, summing to 67 s.", "r²SCAN+U single point, 8 runs (spin-polarised): from 6 s (20 atoms, 64 k-points, light settings) to 8.2 min (80 atoms, 48 k-points) on 16 vCPUs, summing to 9.1 min.", "r²SCAN+U relaxation (10 atoms, 98 k-points, spin-polarised, 7 steps): 17 s on 4 vCPUs (Intel Xeon Platinum 8488C).", "r²SCAN+U relaxation (80 atoms, 3×3×3 k-mesh, spin-polarised, 5 steps): 8.2 min on 16 vCPUs (Intel Xeon).", "r²SCAN+U single point with band energies, 3 runs (spin-polarised): from 12 s (20 atoms, 256 k-points, bands at 46 k-points) to 12 min (80 atoms, 48 k-points, bands at 7 k-points) on 16 vCPUs, summing to 20 min.", "r²SCAN+U single point with band energies, 2 runs (20 atoms, 256 k-points, spin-polarised): 3 s (bands at 31 k-points) and 3 s (bands at 30 k-points) on one H100 GPU.", "The learned potential PET-MAD, first guess at the structure, which DFT may not use (10 atoms): 7 s on 4 vCPUs (AMD EPYC).", "r²SCAN+U single point, 2 runs (10 atoms): 12 s (98 k-points, spin-polarised) and 14 s (432 k-points) on 4 vCPUs (Intel Xeon).", "r²SCAN+U relaxation (10 atoms, 98 k-points, 6 steps): 14 s on 4 vCPUs (Intel Xeon).", "r²SCAN+U single point with band energies, 3 runs (10 atoms, 432 k-points): from 15 s (bands at 91 k-points) to 20 s (bands at 45 k-points) on 4 vCPUs (Intel Xeon), summing to 53 s.", "The learned potential PET-OMat, relaxations of the shaken end members, with the choice of their supercell (80 atoms): 31 s on 4 vCPUs (AMD EPYC).", "icet and the learned potential PET-OMat, search for a special quasirandom structure, and its relaxation to start DFT from, 2 runs (80 atoms): 27 to 38 s each on 4 vCPUs.", "HSE06 single point with band energies (80 atoms, 8 k-points, bands at 1 k-point, spin-polarised): 9.2 min on 32 vCPUs (Intel Xeon).", "Together these used 15 vCPU-hours and 6 s of an H100.", "Its runs, timed or not, include those on its pure end members."]}}